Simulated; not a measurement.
{"formula": "YHfIr", "space_group": "Pnma", "property": "relaxed structure and formation energy", "method": {"name": "r²SCAN", "program": "dft", "known_error": "On alloys and other crystals with few anions or none in our tests, it missed measured formation enthalpies by 0.05 eV per atom and volumes by 1.5% on average. Its competing phases and elements may have used any of our builds. Put on one zero, their energies agreed within 0.13 meV per atom in nine of ten, but about one magnetic run in fifty ended in another state."}, "notes": ["A learned potential took the relaxation's first steps, and DFT finished it. No distortion of lower symmetry was looked for, except any that an order of spins or orbitals brings, so the crystal may be unstable against one.", "The values with spin–orbit coupling rest on a further run, with no atom moved. All the others leave it out.", "The hull is built from a list of measured and predicted phases of these elements, in the same method. Most of those were relaxed by a learned potential and then loosely by DFT, which in a few left the potential's cell as it was.", "In our tests the cohesive energies of 22 transition metals missed by 0.4 eV per atom on average, and a compound carries its elements' errors in proportion.", "The states at the Fermi level are averaged over about 0.1 eV.", "The formation energy is relative to hcp Y (ferromagnetic in r²SCAN, unlike the real metal; the moments lower that metal by about 40 meV per Y atom), hcp Hf and fcc Ir."], "values": {"formation_energy_eV_per_atom": -0.851, "energy_above_hull_meV_per_atom": 0, "cohesive_energy_eV_per_atom": 6.72, "band_gap_eV": 0.0, "states_at_fermi_level_per_eV_per_atom": 0.79, "unenhanced_sommerfeld_coefficient_mJ_per_K2_per_mol_of_atoms": 1.87, "density_g_per_cm3": 11.54, "volume_Å3_per_atom": 22.05, "magnetic_order": "none", "formation_energy_with_spin_orbit_eV_per_atom": -0.856, "band_gap_with_spin_orbit_eV": 0.0, "states_at_fermi_level_with_spin_orbit_per_eV_per_atom": 0.77, "dimensions_of_bonding": 3, "is_polar": false, "nearest_neighbours_Å": {"Hf–Ir": 2.61, "Y–Ir": 2.87}, "neighbours": {"Y": "5 Ir (1 at 2.87, 2 at 3.11 and 2 at 3.33 Å), 6 Hf at 3.26 to 3.43 Å and 4 Y (2 at 3.71 and 2 at 3.73 Å)", "Hf": "4 Ir (1 at 2.61, 2 at 2.72 and 1 at 2.92 Å), 2 Hf at 3.25 Å and 6 Y at 3.26 to 3.43 Å", "Ir": "4 Hf (1 at 2.61, 2 at 2.72 and 1 at 2.92 Å) and 5 Y (1 at 2.87, 2 at 3.11 and 2 at 3.33 Å)"}, "lowest_mixture_of_other_formulas": [{"formula": "YHf3Ir2", "space_group": "Pmc2_1", "share_of_atoms": 0.609, "formation_energy_eV_per_atom": -0.809, "structure_is_from": "Alexandria"}, {"formula": "Y7Ir3", "space_group": "Pnma", "share_of_atoms": 0.29, "formation_energy_eV_per_atom": -0.713, "structure_is_by_analogy": true}, {"formula": "Y2Hf2Ir3", "space_group": "R-3m", "share_of_atoms": 0.101, "formation_energy_eV_per_atom": -0.965, "structure_is_by_analogy": true}], "energy_above_that_mixture_meV_per_atom": -54}, "structure": {"cell": {"a": 7.022, "b": 4.546, "c": 8.286}, "sites": [["Y", "4c", 0.0139, 0.25, 0.1779], ["Hf", "4c", 0.141, 0.25, 0.5731], ["Ir", "4c", 0.2702, 0.25, 0.9082]], "relaxed_in": "r²SCAN", "before_relaxation": {"source": "a guess, made by putting other elements into another crystal's structure, and relaxing or resizing it with learned potentials", "space_group": "Pnma", "cell": {"a": 7.142, "b": 4.563, "c": 8.11}, "sites": [["Y", "4c", 0.019, 0.25, 0.1763], ["Hf", "4c", 0.142, 0.25, 0.5762], ["Ir", "4c", 0.2746, 0.25, 0.905]]}}, "notes_on_the_results": {"notes": ["Learned potentials relaxed some other structures of this formula and put them higher, and DFT didn't calculate them. The nearest is in space group P4/nmm, and is estimated to lie about 60 meV per atom higher.", "The relaxed crystal is itself among the listed phases, one built by analogy with a form of LuYIr.", "No lower state came from starting with parallel or opposed spins."]}, "run_times": {"relaxation_and_ground_state": ["The learned potential PET-MAD, first guess at the structure, which DFT may not use (12 atoms): 12 s on 4 vCPUs (AMD EPYC).", "r²SCAN single point, 8 runs (12 atoms): from 21 s (144 k-points, light settings) to 49 s (144 k-points, spin-polarised, light settings) on 4 vCPUs (AMD EPYC), summing to 4.5 min.", "r²SCAN single point, 3 runs (spin-polarised, light settings): from 14 s (12 atoms, 144 k-points) to 32 s (24 atoms, 72 k-points) on 16 vCPUs (AMD EPYC), summing to 74 s.", "r²SCAN relaxation (12 atoms, 144 k-points, 7 steps): 16 s on 16 vCPUs (AMD EPYC).", "r²SCAN single point with band energies (12 atoms, 168 k-points, bands at 174 k-points): 19 s on 16 vCPUs (AMD EPYC).", "r²SCAN single point with density of states (12 atoms, 72 k-points, 576-point k-mesh for the density of states): 14 s on 16 vCPUs (AMD EPYC).", "r²SCAN+SOC single point with density of states (12 atoms, 72 k-points, 576-point k-mesh for the density of states): 51 s on 16 vCPUs (AMD EPYC).", "Together these used 65 vCPU-minutes."]}}